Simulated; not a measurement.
{"material": "amorphous Zn₆₀In₄₀ oxide", "family": "amorphous oxide semiconductors", "design": {"base": "In", "second": "Zn", "second_percent": 60, "third": null, "third_percent": 0, "fourth": null, "fourth_percent": 0}, "nominal_atomic_percent": {"In": 18.18, "O": 54.55, "Zn": 27.27}, "method": "One cell of this glass, which learned potentials quenched from the melt and DFT then relaxed. One cell's values scatter about the glass's. Springs kept the hot anions from pairing. So fast a quench leaves more disorder than a real glass has, and the composition may really crystallise or unmix. VASP then calculated the cells in r²SCAN+rVV10 at one k-point, without spin. A learned potential proposes how the ions follow a strain or a field, and directions in which it slides are pinned. That can leave one cell's modulus a fifth too high. The moduli are Voigt's averages, an upper bound. Neighbours are counted within 1.32 times the cation's usual distance to its three nearest anions, and their means are over the cations. The mean bond length averages each kind of bond's median. The formation energy is from the elements' crystals and molecules, with no correction. The electrons' responses are plain r²SCAN's. The spectrum is of independent electrons on a finer mesh, with the empty bands raised by HSE06's shift. Tauc's line is fitted where α is 30,000 to 200,000 per cm, and no gap is given where it ends well below the cells' lowest transitions. The index is at 633 nm, from ε∞ in a finite field, with that spectrum's dispersion.", "check_against_measurements": {"summary": "Against measurements on dense films and bulk glasses of oxides and oxynitrides, this method's mean error, and its root-mean-square error in a change, were: density 1% low and 5% (45 cases); Young's modulus 18% low and 21% (29 cases); index 1% high and 3% (34 cases); dielectric constant κ 3% low and 37% (76 cases); Tauc gap 13% low and 23% (31 cases, and 1 with no value). Over amorphous materials of all sorts, they were 1% high and 2% for 50 bond lengths, and 1% high and 13% for 53 coordination numbers. No formation energy or thermal conductivity was compared.", "properties": {"density": {"bar": "met", "least_change_taken_as_resolved": "12%"}, "Young's modulus": {"bar": "missed, with an error in a change of 21% (23% among films), against a bar of 11% and 64% for predicting no change", "least_change_taken_as_resolved": "26%"}, "refractive index": {"bar": "missed, with an error in a change of 4.1% among films, against a bar of 3.5% and 19% for predicting no change", "least_change_taken_as_resolved": "7%"}, "dielectric constant κ": {"bar": "missed, with an error in a change of 37% (45% among films), against a bar of 15% and 90% for predicting no change", "least_change_taken_as_resolved": "57%"}, "mean bond length": {"bar": "missed, with an error in a change of 2.7% among films, against a bar of 2% and 22% for predicting no change", "least_change_taken_as_resolved": "4%"}, "mean coordination number": {"bar": "missed, with an error in a change of 13% (15% among films), against a bar of 10% and 69% for predicting no change", "least_change_taken_as_resolved": "17%"}}}, "atoms_in_the_cell": {"In": 18, "O": 54, "Zn": 27}, "density_g_per_cm3": 6.074, "youngs_modulus_gpa": 97.832, "mean_coordination": 4.556, "mean_bond_length_angstrom": 2.052, "formation_energy_ev_per_atom": -1.624, "bulk_modulus_gpa": 103.269, "shear_modulus_gpa": 36.447, "failures": [], "structure_from_the_learned_potential": {"cubic_cell_side_angstrom": 10.898, "positions_angstrom": {"In": [[6.483, 1.773, 1.119], [0.852, 2.331, 9.32], [9.185, 9.93, 5.139], [5.91, 6.206, 4.174], [3.928, 4.217, 2.043], [1.855, 7.714, 8.822], [2.582, 7.451, 1.605], [3.997, 7.227, 6.548], [2.997, 10.708, 0.289], [5.883, 1.015, 5.298], [9.168, 6.103, 4.825], [8.656, 5.137, 1.256], [9.181, 2.364, 7.156], [6.556, 4.14, 6.765], [3.051, 10.681, 7.788], [7.847, 7.968, 10.046], [9.649, 5.253, 8.804], [1.009, 1.245, 5.09]], "O": [[5.653, 8.46, 7.496], [2.741, 1.253, 9.601], [0.184, 1.574, 3.051], [10.178, 5.154, 10.749], [5.186, 3.69, 8.384], [5.034, 0.316, 0.646], [0.234, 9.059, 8.906], [6.807, 5.506, 2.435], [7.7, 4.526, 4.999], [1.07, 10.152, 0.871], [2.319, 4.016, 9.813], [7.354, 5.683, 10.551], [5.238, 3.497, 0.49], [9.841, 1.252, 8.858], [6.761, 8.886, 2.527], [7.046, 2.089, 6.651], [8.455, 7.015, 8.246], [5.978, 2.075, 3.341], [1.747, 4.63, 1.998], [2.787, 2.241, 4.667], [3.248, 9.398, 9.457], [7.119, 10.247, 5.477], [10.271, 7.925, 5.458], [2.849, 5.156, 6.588], [4.528, 4.6, 3.979], [2.394, 8.607, 6.747], [4.886, 0.547, 7.224], [0.184, 2.432, 0.369], [6.963, 2.03, 9.875], [0.34, 6.415, 7.966], [8.146, 4.035, 8.111], [9.763, 9.643, 3.159], [3.699, 6.722, 8.658], [4.511, 7.86, 4.538], [8.308, 0.548, 1.018], [3.56, 9.234, 1.855], [1.357, 7.169, 10.87], [5.895, 8.042, 10.835], [7.434, 9.912, 9.359], [4.083, 6.132, 1.319], [7.52, 7.428, 5.016], [4.636, 10.751, 4.135], [3.152, 2.167, 1.661], [10.877, 3.596, 7.809], [8.201, 3.158, 1.803], [1.576, 10.186, 4.286], [0.012, 4.944, 5.066], [9.884, 1.081, 5.643], [5.645, 5.914, 6.343], [1.327, 0.72, 7.183], [9.264, 8.306, 0.689], [9.762, 6.053, 2.781], [1.272, 7.437, 3.25], [9.105, 9.704, 7.179]], "Zn": [[1.199, 8.416, 5.123], [8.351, 0.594, 9.925], [6.614, 4.007, 9.833], [5.788, 1.689, 8.425], [3.972, 1.412, 3.226], [3.547, 4.784, 8.47], [6.123, 9.083, 4.293], [5.904, 6.33, 0.876], [3.692, 2.692, 10.514], [10.052, 7.989, 7.471], [0.055, 8.849, 10.808], [10.278, 7.878, 2.522], [9.667, 1.863, 1.555], [3.339, 9.401, 3.829], [0.921, 4.996, 6.736], [1.298, 2.671, 1.915], [7.067, 9.9, 7.478], [0.544, 10.597, 2.62], [4.855, 8.265, 9.27], [7.05, 7.232, 6.914], [8.293, 9.718, 1.822], [1.179, 5.12, 0.099], [5.482, 9.461, 1.279], [3.257, 3.943, 5.233], [7.15, 3.623, 3.402], [0.761, 5.454, 3.404], [10.652, 10.662, 7.9]]}}, "structure_relaxed_by_dft": {"cubic_cell_side_angstrom": 10.868, "positions_angstrom": {"In": [[6.47, 1.769, 1.105], [0.847, 2.322, 9.285], [9.152, 9.89, 5.116], [5.905, 6.22, 4.142], [3.919, 4.198, 2.032], [1.852, 7.707, 8.817], [2.582, 7.453, 1.602], [3.984, 7.205, 6.536], [2.984, 10.717, 0.309], [5.854, 1.025, 5.285], [9.149, 6.068, 4.824], [8.631, 5.136, 1.256], [9.15, 2.367, 7.125], [6.522, 4.132, 6.738], [3.043, 10.658, 7.778], [7.827, 7.941, 10.007], [9.633, 5.237, 8.785], [1.008, 1.265, 5.085]], "O": [[5.631, 8.454, 7.459], [2.737, 1.251, 9.562], [0.18, 1.592, 3.064], [10.155, 5.112, 10.731], [5.168, 3.672, 8.366], [5.039, 0.312, 0.62], [0.23, 9.05, 8.886], [6.792, 5.498, 2.413], [7.683, 4.509, 4.984], [1.065, 10.125, 0.881], [2.303, 3.999, 9.787], [7.35, 5.678, 10.5], [5.229, 3.495, 0.49], [9.814, 1.257, 8.823], [6.716, 8.793, 2.536], [7.019, 2.088, 6.636], [8.441, 6.988, 8.214], [5.951, 2.054, 3.323], [1.759, 4.601, 1.998], [2.796, 2.243, 4.654], [3.228, 9.378, 9.452], [7.1, 10.24, 5.445], [10.233, 7.884, 5.44], [2.858, 5.169, 6.569], [4.547, 4.587, 3.957], [2.384, 8.59, 6.738], [4.88, 0.533, 7.205], [0.173, 2.365, 0.359], [6.966, 2.021, 9.85], [0.356, 6.403, 7.962], [8.124, 4.041, 8.071], [9.724, 9.609, 3.146], [3.694, 6.712, 8.649], [4.468, 7.828, 4.517], [8.274, 0.525, 1.04], [3.551, 9.235, 1.854], [1.34, 7.16, 10.854], [5.884, 8.025, 10.802], [7.426, 9.884, 9.339], [4.057, 6.113, 1.302], [7.514, 7.42, 4.989], [4.609, 10.714, 4.141], [3.139, 2.118, 1.623], [10.848, 3.59, 7.785], [8.164, 3.149, 1.783], [1.548, 10.163, 4.295], [0.017, 4.896, 5.06], [9.855, 1.071, 5.63], [5.636, 5.908, 6.312], [1.331, 0.752, 7.171], [9.228, 8.254, 0.698], [9.748, 6.018, 2.784], [1.287, 7.414, 3.255], [9.074, 9.678, 7.151]], "Zn": [[1.19, 8.383, 5.129], [8.365, 0.583, 9.916], [6.632, 3.993, 9.793], [5.785, 1.67, 8.409], [3.957, 1.395, 3.199], [3.54, 4.778, 8.465], [6.068, 9.082, 4.293], [5.875, 6.302, 0.845], [3.707, 2.69, 10.449], [10.031, 7.97, 7.452], [0.032, 8.845, 10.785], [10.266, 7.844, 2.521], [9.628, 1.852, 1.579], [3.298, 9.371, 3.831], [0.935, 4.984, 6.725], [1.291, 2.652, 1.887], [7.041, 9.894, 7.454], [0.526, 10.579, 2.622], [4.847, 8.264, 9.243], [7.039, 7.225, 6.887], [8.241, 9.657, 1.832], [1.186, 5.121, 0.106], [5.47, 9.433, 1.274], [3.273, 3.948, 5.22], [7.106, 3.621, 3.385], [0.777, 5.423, 3.405], [10.622, 10.638, 7.852]]}}, "run_times": ["melt and quench on the learned potential PET-MAD-S 1.6, 6 runs (99 atoms): 2,056 to 3,878 s each on 16 vCPUs (AMD EPYC, Intel Xeon).", "r²SCAN+rVV10 relaxation in VASP, 6 runs (99 atoms): 710 to 2,704 s each on 16 vCPUs (AMD EPYC, Intel Xeon).", "r²SCAN response to a field in VASP, 4 runs (99 atoms): 1,694 to 2,965 s each on 16 vCPUs (AMD EPYC, Intel Xeon).", "r²SCAN+rVV10 force constants in VASP, 4 runs (99 atoms): 1,509 to 2,227 s each on 16 vCPUs (AMD EPYC, Intel Xeon).", "r²SCAN+rVV10 elastic constants in VASP, 6 runs (99 atoms): 1,899 to 3,127 s each on 16 vCPUs (AMD EPYC, Intel Xeon).", "HSE06 levels in VASP, 4 runs (99 atoms): 244 to 322 s each on 16 vCPUs (AMD EPYC, Intel Xeon).", "r²SCAN optical spectrum in VASP, 4 runs (99 atoms): 1,388 to 2,127 s each on 16 vCPUs (AMD EPYC, Intel Xeon).", "r²SCAN response to a field in VASP (again, by damped steps, as the Born charges had missed their sum rule) (99 atoms): 6,464 s on 16 vCPUs (AMD EPYC)."]}